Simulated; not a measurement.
{"formula": "CdC6O4Cl2·3H2O", "space_group": "C2/c", "property": "surface energy and band edges", "of": {"face": "(1 1 -2)", "terminations": ["2 H (out of O2H3), with O2H (out of O2H3) at 0.92 Å, OClH2 (out of C2OClH2) at 1.44 Å, OH at 1.72 Å, CdC2 at 1.92 Å, COCl (out of CO2Cl) at 2.16 Å, CO2 (out of CO2Cl) at 2.47 Å and CdC2 at 2.74 Å beneath it as cut", "Cl (out of CO2Cl), with O (out of CO2Cl) at 0.25 Å, 2 C (out of C2OClH2) at 1.12 Å, 2 H (out of O2H3) at 1.66 Å, CO at 1.99 Å, CO at 2.17 Å, O2H (out of O2H3) at 2.58 Å and C2OClH2 at 3.08 Å beneath it as cut"]}, "method": {"name": "r²SCAN+rVV10 on a slab", "program": "dft"}, "notes": ["The cut isn't flat, but goes round some atoms.", "The cut breaks 1.6 Cd–O (2.29 to 2.31 Å) bonds per nm², besides 4.8 H···O (1.79 to 2.09 Å) hydrogen bonds, for the two new faces together.", "The slab's two sides differ, so its energy and stress are their means, and any pair of numbers is in the order of the terminations.", "The slab is bare and stoichiometric. A learned potential (PET-OMat) chose its cut.", "The remaining notes are on the crystal's structure and ground state.", "The gap of an oxide of Zn, Cd, In or tetravalent Sn in r²SCAN+rVV10 is often half the real one."], "caution": "Some of these results are doubtful; see the notes after them.", "structure": {"cell": {"a": 4.727, "b": 14.462, "c": 14.026, "beta": 91.37}, "sites": [["Cd", "4e", 0, 0.1089, 0.25], ["H", "8f", 0.1244, 0.2004, 0.7896], ["H", "8f", 0.1015, 0.4981, 0.8552], ["H", "8f", 0.1839, 0.0706, 0.6929], ["C", "8f", 0.0369, 0.3197, 0.4813], ["C", "8f", 0.0624, 0.2462, 0.4178], ["C", "8f", 0.2006, 0.325, 0.5655], ["O", "4e", 0, 0.8386, 0.25], ["O", "8f", 0.0995, 0.2331, 0.1533], ["O", "8f", 0.1644, 0.3837, 0.6298], ["O", "8f", 0.2155, -0.0065, 0.173], ["Cl", "8f", 0.2239, 0.4014, 0.0405]], "relaxed_in": "r²SCAN+rVV10", "starting_structure": "a measured one from the Crystallography Open Database", "slab": {"atoms": 220, "thickness_A": 19.1, "surface_cell": {"a": 7.61, "b": 16.73, "gamma": 99.8}}}, "values": {"mean_surface_energy_J_per_m2": null, "ionisation_energy_eV": null, "electron_affinity_eV": null}, "ground_state": {"method": "r²SCAN+rVV10", "program": "dft", "energy_above_hull_meV_per_atom": 218, "magnetic_order": "none"}, "notes_on_the_results": {"notes": ["As cut, the slab seems to have an electric field inside, from a polar cut or from charge that passes between its sides, and it wasn't relaxed. Another termination of this face needn't have one. Such a field tilts a slab's levels, and makes its energy depend on its thickness. So its figures are unreliable, and none is given as a value.", "The remaining notes are on the crystal's structure and ground state.", "Its volume ends 5% smaller than in the measured structure from which it began. The calculation leaves out thermal and zero-point expansion."], "on_the_method": {"known_error": "None applies, since it gives no value."}}, "run_times": {"this_property": ["The learned potential PET-OMat, first guess at the structure, which DFT may not use (44 atoms): 11 s on 4 vCPUs (Intel Xeon).", "The learned potential PET-OMat, screening and relaxations of candidate slabs, 7 runs: from 8 s (at most 128 atoms) to 21 min (at most 200 atoms, 10 faces) on 16 vCPUs, summing to 61 min.", "r²SCAN+rVV10 relaxation in a fixed cell, 7 runs (cell with vacuum): from 89 s (88 atoms, 8 k-points, 10 steps) to 7.5 min (176 atoms, 10 k-points, 11 steps) on 16 vCPUs, summing to 19 min.", "r²SCAN+rVV10 single point, 16 runs: from 9 s (44 atoms, 36 k-points) to 17 min (220 atoms, 32 k-points, cell with vacuum) on 16 vCPUs, summing to 33 min.", "r²SCAN+rVV10 single point with band energies, 5 runs: from 8 s (44 atoms, 20 k-points, bands at 1 k-point) to 5.5 min (132 atoms, 10 k-points, bands at 22 k-points, cell with vacuum) on 16 vCPUs (Intel Xeon), summing to 13 min.", "HSE06 single point with band energies (44 atoms, 45 k-points, bands at 4 k-points): 89 s on 32 vCPUs (Intel Xeon).", "HSE06 single point, 2 runs (cell with vacuum): 3.0 min (132 atoms, 4 k-points) and 3.0 min (88 atoms, 3 k-points) on 16 vCPUs.", "Together these used 36 vCPU-hours.", "These runs were for 5 cuts of its faces together."]}}